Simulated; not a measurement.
{"formula": "Ta2Ni3Se8", "space_group": "Pbam", "property": "orbital make-up of the electronic states", "method": {"name": "r²SCAN, with Löwdin's projections of the states", "program": "our DFT code", "known_error": "In our tests on 61 crystals, our DFT code and VASP agreed within 0.05 eV on a centre and 1 point on a share nine times in ten, but another choice of orbitals often changes a share by 10 to 60% of itself, and typically moves a centre by 0.1 eV, or by 0.3 for an early metal's d and 0.7 for a metal's p."}, "notes": ["Our DFT code projects the states on free atoms' orbitals, made orthogonal by Löwdin's method, and our own script averages over energy, so counts and shares are approximate.", "A shell's centre is the mean energy of the middle 80% of its filled states, over all its element's atoms, and its marks are the means around their 10% and 90% points. Its count includes its share of the bonds, so a formally empty shell has one too.", "Energies are from the valence-band top, and states are counted down to −12 eV, or −17 for Ta 5d and Se 4p. A shell may have gaps between its marks, so its centre is a mean and needn't be a level. Weight in a distant band can pull a mark far out, and the centre too.", "The shares of the highest filled and the lowest empty state are means over any states that are degenerate with them. Those within 0.3 eV can differ, since a flatter band nearby can outweigh that state.", "The rest of the states lies in shells that aren't named, such as most elements' outer s, or in no orbital, as between the atoms. Most metals' empty p shells aren't projected on, so their neighbours' counts and shares take in part of that weight.", "These states are calculated without spin–orbit coupling, which would split Se 4p and Ta 5d."], "values": {"filled_shells": {"Ni 3d": {"electrons_per_atom": 8.7, "centre_eV": -1.8, "lower_mark_eV": -3.7, "upper_mark_eV": -0.6}, "Ta 5d": {"electrons_per_atom": 3.8, "centre_eV": null, "lower_mark_eV": null, "upper_mark_eV": -0.7}, "Se 4p": {"electrons_per_atom": 4.4, "centre_eV": -3.11, "lower_mark_eV": -5.3, "upper_mark_eV": -0.8}}, "shares_within_0.3_eV_of_the_valence_band_top_percent": {"Ni 3d": 46, "Se 4p": 40, "Ta 5d": 10, "the rest": 3}, "shares_within_0.3_eV_of_the_conduction_band_bottom_percent": {"Ta 5d": 34, "Se 4p": 32, "Ni 3d": 26, "the rest": 8}, "shares_of_the_highest_filled_state_percent": {"Se 4p": 58, "Ni 3d": 28, "Ta 5d": 12, "the rest": 2}, "shares_of_the_lowest_empty_state_percent": {"Ta 5d": 54, "Se 4p": 28, "Ni 3d": 13, "the rest": 5}}, "structure": {"cell": {"a": 10.811, "b": 14.972, "c": 3.47}, "sites": [["Ni", "2a", 0, 0, 0], ["Ni", "4g", 0.1502, 0.2718, 0], ["Ta", "4h", 0.19, 0.8743, 0.5], ["Se", "4g", 0.0145, 0.8445, 0], ["Se", "4g", 0.2145, 0.0013, 0], ["Se", "4h", 0.075, 0.3638, 0.5], ["Se", "4h", 0.2308, 0.7081, 0.5]], "relaxed_in": "r²SCAN", "starting_structure": "a calculated one from the Materials Project"}, "ground_state": {"method": "r²SCAN", "program": "our DFT code", "energy_above_hull_meV_per_atom": 0, "magnetic_order": "none"}, "notes_on_the_results": {"notes": ["Part of Ta 5d lies far down, among the s bands, which pull its lower mark down to −9.1 eV, and can pull its centre too, which comes out at −3.10 eV, so neither is given as a value.", "The remaining notes are on the crystal's structure and ground state.", "At its size, the gap in r²SCAN is typically 20 to 40% too narrow, by our tests, and can be under half the real one."]}, "run_times": {"this_property": ["Our DFT code, r²SCAN single point with density of states (26 atoms, 81 k-points, 320-point k-mesh for the density of states): 1.7 min on 16 vCPUs (AMD EPYC)."]}}